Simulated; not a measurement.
{"formula": "Cu2MgO4", "space_group": "I4_1/amd", "property": "phonon spectrum", "method": {"name": "harmonic phonons by finite displacements in r²SCAN", "program": "The DFT code for the forces and phonopy 4.13 for the interpolation, with our own scripts for the force constants and sums", "known_error": "In our tests of r²SCAN on insulators without moments, the highest optical frequency at Γ, without any longitudinal shift, was typically 1.3% from the measured one (91 crystals) and the entropy at 298 K 1.2% (62), with nine in ten within about 6 and 4%, but one soft polar mode was 30% too low."}, "notes": ["The force constants are from frozen waves at 4 distinct wavevectors, on a superlattice that is at least 10 Å across.", "The LO–TO splitting is from Born charges and ε∞ found by perturbation theory with r²SCAN.", "The optical frequencies at Γ are without the shift of the longitudinal modes.", "The sums over the modes are given whether or not the crystal survives to each temperature, and leave out anharmonicity and thermal expansion.", "An instability between the calculated wavevectors could be missed, as could a weak one to a uniform strain.", "The Debye temperature is that of a Debye spectrum with the same mean frequency, and can lie far from the usual one, which rests on the sound waves.", "The dispersion's lines are in the reciprocal axes of the conventional cell, and run from Γ up to the wave that doubles the primitive cell. A point with * is interpolated, which is least sure for the lowest branches, and can make a real mode imaginary. At ζ = 0 the longitudinal modes have their shift for that direction.", "Wavevectors q are in the reciprocal axes of the conventional cell.", "The remaining notes are on the crystal's structure and ground state.", "In our tests on oxides and fluorides of Cu or Ag that is beyond divalent, the gap in r²SCAN was typically 45 to 65% narrower than HSE06's, which may itself be too wide."], "caution": "The crystal's structure or ground state is in some doubt; see the notes after the results.", "structure": {"origin_choice": 2, "cell": {"a": 5.409, "c": 10.755}, "sites": [["Cu", "8c", 0, 0, 0], ["Mg", "4b", 0, 0.25, 0.375], ["O", "16h", 0, 0.0241, 0.7466]], "relaxed_in": "r²SCAN", "starting_structure": "a calculated one from the Materials Project"}, "values": {"has_imaginary_modes": false, "highest_frequency_cm-1": 746, "optical_frequencies_at_gamma_cm-1": [80, 80, 149, 169, 169, 169, 184, 184, 245, 245, 245, 248, 255, 275, 310, 310, 347, 380, 403, 403, 419, 430, 445, 486, 487, 562, 562, 600, 600, 601, 617, 619, 619, 689, 689, 690, 696, 708, 708], "highest_longitudinal_frequency_at_gamma_cm-1": 744, "frequencies_at_zone_boundary_cm-1": {"q = (1/2, 0, 1/2)": [45, 83, 97, 102, 115, 119, 169, 171, 172, 194, 204, 217, 238, 255, 270, 282, 286, 316, 319, 353, 359, 371, 379, 383, 433, 438, 492, 550, 550, 584, 590, 612, 623, 638, 639, 646, 649, 658, 682, 696, 707, 742], "q = (0, 0, 1)": [60, 60, 69, 69, 100, 100, 141, 141, 205, 205, 217, 217, 257, 257, 266, 266, 299, 299, 317, 317, 381, 381, 405, 405, 482, 482, 486, 486, 561, 561, 600, 600, 609, 609, 619, 619, 691, 691, 698, 698, 708, 708], "q = (1/2, 1/2, 0)": [101, 101, 116, 116, 148, 148, 187, 187, 190, 190, 235, 235, 245, 245, 269, 269, 280, 280, 312, 312, 360, 360, 371, 371, 425, 425, 558, 558, 560, 560, 635, 635, 648, 648, 656, 656, 659, 659, 664, 664, 670, 670]}, "dispersion_cm-1": {"(ζ, 0, 0)": {"ζ = 0": [0, 0, 0, 80, 84, 149, 169, 169, 170, 184, 184, 245, 245, 248, 253, 255, 275, 310, 310, 347, 380, 403, 413, 419, 430, 445, 487, 487, 562, 562, 600, 600, 601, 617, 619, 674, 689, 689, 690, 696, 708, 744], "ζ = 1/2*": [45, 85, 98, 100, 114, 120, 169, 171, 175, 191, 204, 216, 240, 253, 272, 281, 286, 312, 324, 349, 359, 371, 379, 385, 433, 438, 492, 550, 550, 583, 590, 612, 623, 639, 639, 648, 648, 658, 682, 701, 701, 743], "ζ = 1": [60, 60, 69, 69, 100, 100, 141, 141, 205, 205, 217, 217, 257, 257, 266, 266, 299, 299, 317, 317, 381, 381, 405, 405, 482, 482, 486, 486, 561, 561, 600, 600, 609, 609, 619, 619, 691, 691, 698, 698, 708, 708]}, "(ζ, ζ, 0)": {"ζ = 0": [0, 0, 0, 80, 84, 149, 169, 169, 170, 184, 184, 245, 245, 248, 253, 255, 275, 310, 310, 347, 380, 403, 413, 419, 430, 445, 487, 487, 562, 562, 600, 600, 601, 617, 619, 674, 689, 689, 690, 696, 708, 744], "ζ = 1/4*": [60, 93, 113, 117, 122, 150, 152, 158, 164, 205, 216, 220, 225, 236, 236, 263, 296, 325, 328, 351, 359, 364, 382, 405, 411, 444, 511, 515, 581, 582, 603, 610, 616, 620, 628, 665, 674, 677, 678, 683, 698, 728], "ζ = 1/2": [101, 101, 116, 116, 148, 148, 187, 187, 190, 190, 235, 235, 245, 245, 269, 269, 280, 280, 312, 312, 360, 360, 371, 371, 425, 425, 558, 558, 560, 560, 635, 635, 648, 648, 656, 656, 659, 659, 664, 664, 670, 670]}, "(0, 0, ζ)": {"ζ = 0": [0, 0, 0, 80, 80, 149, 169, 169, 169, 184, 184, 245, 245, 248, 249, 255, 275, 310, 310, 376, 380, 403, 403, 419, 430, 487, 487, 500, 562, 562, 600, 600, 601, 617, 619, 619, 689, 690, 696, 699, 708, 708], "ζ = 1/2*": [36, 36, 55, 78, 78, 131, 152, 152, 190, 198, 198, 236, 250, 250, 258, 270, 272, 305, 305, 370, 378, 388, 404, 404, 456, 486, 487, 496, 562, 562, 600, 600, 604, 615, 619, 619, 690, 691, 697, 699, 708, 708], "ζ = 1": [60, 60, 69, 69, 100, 100, 141, 141, 205, 205, 217, 217, 257, 257, 266, 266, 299, 299, 317, 317, 381, 381, 405, 405, 482, 482, 486, 486, 561, 561, 600, 600, 609, 609, 619, 619, 691, 691, 698, 698, 708, 708]}}, "density_of_states": {"bin_width_cm-1": 40, "percent_of_modes": [0, 3, 7, 6, 7, 7, 7, 5, 5, 8, 4, 1, 3, 2, 6, 10, 9, 7, 2]}, "mean_frequency_cm-1": 392, "mean_frequency_by_element_cm-1": {"Cu": 282, "Mg": 323, "O": 464}, "debye_temperature_of_the_mean_frequency_K": 752, "widest_gap_cm-1": 0, "zero_point_energy_meV_per_atom": 72.9, "vibrational_free_energy_meV_per_atom": {"50 K": 73, "100 K": 71, "200 K": 63, "298 K": 48, "600 K": -32, "1000 K": -192}, "vibrational_entropy_J_per_K_mol_atoms": {"50 K": 1.1, "100 K": 4.2, "200 K": 11.3, "298 K": 17.7, "600 K": 32.3, "1000 K": 44.3}, "isochoric_heat_capacity_J_per_K_mol_atoms": {"50 K": 2.5, "100 K": 6.9, "200 K": 13.9, "298 K": 18.2, "600 K": 22.8, "1000 K": 24.1}, "isochoric_specific_heat_at_298_K_J_per_g_K": 0.591, "mean_on_site_force_constant_N_per_m": {"Cu": 442, "Mg": 176, "O": 240}, "rms_displacement_along_one_axis_at_298_K_Å": {"Cu": 0.081, "Mg": 0.09, "O": 0.094}, "rms_displacement_along_one_axis_at_0_K_Å": {"Cu": 0.039, "Mg": 0.053, "O": 0.057}, "rms_displacement_by_axis_at_298_K_Å": {"Cu": {"c": 0.095, "perpendicular to c": 0.073}, "Mg": {"c": 0.092, "perpendicular to c": 0.089}, "O": {"c": 0.115, "perpendicular to c": 0.082}}}, "ground_state": {"method": "r²SCAN", "program": "dft", "energy_above_hull_meV_per_atom": 46, "magnetic_order": "none"}, "notes_on_the_results": {"notes": ["The zone's boundary is listed only where a wave doubles the cell. The softest mode there has 67% of its kinetic energy on Cu and 33% on O, and moves the atoms mostly perpendicular to c.", "The spectrum has no gap wider than 6 cm⁻¹.", "The remaining notes are on the crystal's structure and ground state.", "Another structure of this formula, one from the Materials Project in space group I4_1/a, lies 35 meV per atom below the crystal."]}, "run_times": {"this_property": ["r²SCAN single point (14 atoms, 8×8×8 k-mesh): 20 s on 4 vCPUs (AMD EPYC).", "r²SCAN single point, 34 runs: from 23 s (14 atoms, 8×8×8 k-mesh) to 83 s (28 atoms, 256 k-points) on 16 vCPUs (AMD EPYC), summing to 26 min.", "r²SCAN DFPT permittivity and Born charges with their ground state (14 atoms, 147 k-points, further k-points of its own for the field's response): 17 s on 16 vCPUs (AMD EPYC).", "phonopy, phonon spectrum and thermal properties from given force constants (14 atoms): 12 s on 4 vCPUs (Intel Xeon).", "phonopy, phonon density of states from given force constants (14 atoms): 6 s on 4 vCPUs (Intel Xeon).", "phonopy, phonon dispersion from given force constants (14 atoms): 2 s on 4 vCPUs (Intel Xeon).", "Together these used 7.2 vCPU-hours."]}}